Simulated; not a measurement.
{"what": "Modifying a surface, as before an etch: OH replaced by Br, on hydroxylated α-Al₂O₃(0001), with 15.3 bridging OH per nm²", "coverage": "1 exchange in the cell, which is 0.7 per nm², or 1/7 for each (1×1) cell of the unreconstructed face", "series": "The coverage changes, through 1, 7 and 14 in the cell.", "method": "Plane-wave PAW DFT in our DFT code, with a smooth cutoff centred on 570 eV, a Γ-centred 2×2 mesh, a dipole correction, and Gaussian smearing of 0.02 eV, extrapolated to zero. Slabs and gases were relaxed in r²SCAN+rVV10. RPBE, rev-vdW-DF2 and HSE06 are single points on the r²SCAN+rVV10 structures and lattice, and of those only rev-vdW-DF2 has dispersion. The cell keeps the untreated lattice, so a modified layer can be strained. Energies have no zero-point, thermal or spin–orbit terms, and none is a barrier. Each slab's energy had a search for lower electronic states, spin-polarised ones included (a lighter one in HSE06). Each gas is the lowest of a few shapes, in each functional's own lowest spin, which needn't be the measured ground state.", "starting_surface": "Al₄₉H₂₁O₈₄, over 137.0 Å². The slab was cut from the bulk crystal, with 4 Al–O₃–Al layers, of which the lowest is held. Each outer Al was replaced by three H. Its back is bare and relaxed.", "search": "Basin hopping with short anneals, on the learned potentials PET-MAD-XS and PET-MAD-S (1.6), which have no spin, tried 4,188 structures, with the added atoms on the surface, in its bonds and beneath it. The lowest structures at a neighbouring coverage (after a further search) and with other added elements were also tried here, first on a learned potential. The surface's own atoms could move, but none was added or lost beyond the exchange, which fixes only the net composition. A structure didn't count if a molecule had come off (but for a hydride that hydrogen bonds hold), if two like added atoms had bonded, if one lay among the held atoms, or if it stood over 6 Å above the starting top. DFT calculated 16 of them and relaxed 16, with PET-MAD-S choosing the optimiser's steps. The lowest in this cell needn't be the real surface's form, nor one that it can reach.", "known_errors": "This surface's values haven't been checked against measurements. On elemental metals, r²SCAN+rVV10 overbound 14 measured adatoms by a mean 12% of their bonds (0.41 eV), and RPBE erred by 5%. Against nine measured enthalpies of reactions among main-group gases, the bare electronic energies were off by a mean 2% (0.16 eV) in r²SCAN+rVV10, 8% in RPBE, 5% in rev-vdW-DF2 and 2% in HSE06. Against four of tungsten's fluorides, which also lack spin–orbit coupling, r²SCAN+rVV10 overbound by a mean 7% (0.9 eV). Removal energies haven't been checked against measurements, and aren't etch rates. They can jump by several eV between coverages, with how well the hole heals. Of about 1,600 whose remaining atoms another calculation also reached, a fifth were over 10% lower with the rest in its lowest known form. RPBE's removal energies can be far below the others'. In one test each on Si, TiN and HfO₂, relaxing the slabs in RPBE at its own volume raised them by 1, 5 and 19% (up to 0.65 eV), which closed under a fifth of that difference. A second search, twice as hard and from another seed, ended over 0.05 eV a cell above or below the first in 3 of 78 plain overlayers, and in 33 of 76 rebuilt layers. Those 33 differed by a median 3% of the mean reaction energy (0.04 eV), and four by over 10%. On the same structures and one k-point, VASP differed from our DFT code by a mean 0.7% in both 173 reaction energies (0.01 eV) and 100 removal energies (0.03 eV).", "lowest_structure_in_r²SCAN+rVV10": "The added atoms lie on the surface, and break none of its back bonds.", "reaction_energies_eV (negative is downhill)": [{"reaction": "OH(surface) + HBr(g) → Br(surface) + H₂O(g)", "mean_from_the_starting_surface": {"r²SCAN+rVV10": 0.34, "RPBE": 0.31, "rev-vdW-DF2": 0.3, "HSE06": 0.29}, "methods_on_its_sign": "they agree"}, {"reaction": "OH(surface) + 1/2 Br₂(g) → Br(surface) + 1/2 O₂(g) + 1/2 H₂(g)", "mean_from_the_starting_surface": {"r²SCAN+rVV10": 2.3, "RPBE": 2.19, "rev-vdW-DF2": 2.28, "HSE06": 2.36}, "methods_on_its_sign": "they agree"}], "the_modified_layer": {"about": "All in r²SCAN+rVV10, as means over each group. For the surface's own atoms, two numbers are the values before and after the modification. Bonds are judged by distance. A back bond joins two of the starting surface's atoms, other than H and terminal groups, and counts as broken once it's 25% longer or another atom has gone into it. ICOHP (more negative for a stronger covalent bond, and not a bond energy) and the bond order ICOBI come from our DFT code's own, still provisional projection, and compare only between bonds of the same elements. Bader's charges are left out where their basins are in doubt. Löwdin's depend on the projection, and show only trends.", "added_atoms": [{"atoms": "1 Br, bonded to 1 Al", "height_over_those_Å": 2.46, "Bader_charge_e": -0.78, "Löwdin_charge_e": -0.48, "Br–Al": {"length_Å": 2.862, "ICOHP_eV": -2.37, "ICOBI": 0.34}}], "lowest_and_highest_added_atom_over_the_starting_top_Å": [0.7, 0.7], "mean_distance_to_the_nearest_like_added_atom_Å": {"Br": 12.58}, "the_surface's_atoms": [{"atoms": "1 Al, bonded to 1 Br of the added atoms", "rise_Å": -0.01, "Bader_charge_e": [2.6, 2.57], "change_of_Löwdin_charge_e": -0.06, "back_bonds_an_atom": {"before": 6.0, "kept": 5.0, "lost_in_the_exchange": 1.0}, "kept_back_bonds": {"to": "O", "length_Å": [1.889, 1.859], "ICOHP_eV": [-4.72, -5.0], "ICOBI": [0.384, 0.422]}}], "broken_back_bonds_in_the_cell": 0}, "levels_eV": {"about": "The edges are the highest filled and lowest empty levels on the mesh, from the vacuum over the top face. The whole slab's are often states of its untreated back, so the upper half's take only levels with a third or more of their weight above about the starting slab's middle, and can jump by 1 eV or more as a level crosses that share. They are a thin slab's, which may be surface states, and aren't the bulk's ionisation energy or electron affinity.", "edges": {"r²SCAN+rVV10": {"before": {"whole_slab": [-5.57, -0.57], "upper_half": [-5.71, -0.57]}, "after": {"whole_slab": [-6.27, -1.15], "upper_half": [-6.27, -0.89]}}, "HSE06": {"before": {"whole_slab": [-6.32, -0.63], "upper_half": [-6.5, -0.63]}, "after": {"whole_slab": [-6.8, -1.1], "upper_half": [-6.8, -0.92]}}}, "rise_of_the_vacuum_level_over_the_held_atoms'_potential": {"r²SCAN+rVV10": 1.03, "RPBE": 1.0, "rev-vdW-DF2": 0.99, "HSE06": 1.05}}, "other_structures": {"others_that_r²SCAN+rVV10_relaxed_to_within_0.01_to_0.2_eV_a_cell": 7, "some_with_other_sites_or_bonds (which needn't be the next lowest)": [{"r²SCAN+rVV10_energy_above_this_one_eV_a_cell": 0.07, "added_atoms": "1 Br held by hydrogen bonds alone. Broken bonds of the surface's own: 0."}]}, "structure": {"about": "Relaxed in r²SCAN+rVV10, in Cartesian Å, and without its 70 deepest atoms.", "cell": [[12.576, 0.0, 0.0], [-6.288, 10.891, 0.0], [0.0, 0.0, 27.0]], "added": ["Br 3.32 4.47 10.17"], "others": ["H 6.18 4.96 9.50", "H -4.60 10.64 9.49", "H 5.22 2.89 9.48", "H 8.89 5.97 9.48", "H 2.69 1.84 9.48", "H 7.33 0.18 9.48", "H -0.07 9.07 9.47", "H -2.60 7.96 9.45", "H -1.83 3.21 9.45", "H 5.35 9.45 9.44", "H 2.03 6.21 9.40", "H 0.91 4.39 9.40", "H 10.05 0.38 8.86", "H 4.53 6.50 8.81", "H 3.10 9.69 8.74", "H 8.44 3.69 8.68", "H 4.82 0.59 8.67", "H -0.57 6.85 8.65", "O 2.26 9.22 8.64", "H 7.54 8.41 8.63", "O 9.64 1.21 8.63", "O -2.21 10.86 8.62", "H 0.35 2.18 8.62", "O 7.68 3.09 8.62", "O -1.31 6.21 8.61", "O 6.97 0.41 8.61", "O 5.08 9.83 8.60", "O -0.40 1.56 8.60", "O 6.78 7.80 8.60", "O -2.94 8.23 8.59", "O -2.05 3.57 8.59", "O 4.26 7.40 8.58", "O 6.03 5.15 8.58", "O -4.77 10.43 8.57", "O 2.44 1.99 8.56", "O 1.66 6.52 8.56", "O 5.15 2.63 8.56", "O -0.26 8.84 8.56", "O 8.72 5.78 8.56", "O 0.66 4.21 8.49", "Al 8.09 1.55 7.75", "Al -0.93 4.68 7.74", "Al 2.71 7.73 7.73", "Al 7.19 6.26 7.72", "Al -0.01 0.03 7.72", "Al -1.79 9.35 7.72", "Al 3.62 3.04 7.71", "Al 6.32 3.63 7.43", "Al 2.70 0.49 7.40", "Al 0.93 9.82 7.40", "Al 10.78 2.09 7.40", "Al 5.39 8.30 7.39", "Al -2.69 6.74 7.39", "Al 1.68 5.22 7.23", "O 4.68 4.08 6.53", "O 2.24 3.62 6.51", "O 6.70 2.03 6.47", "O 11.19 0.48 6.47", "O -0.67 10.29 6.47", "O 8.37 0.10 6.47", "O 6.56 9.46 6.47", "O 1.31 8.22 6.47", "O 7.46 4.79 6.46", "O -3.18 9.81 6.46", "O -2.30 5.14 6.46", "O 1.12 0.96 6.46", "O 9.20 2.51 6.46", "O 3.80 8.73 6.46", "O 8.31 7.19 6.46", "O 3.87 1.66 6.46", "O -1.52 7.90 6.45", "O 5.81 6.71 6.45", "O -0.62 3.24 6.45", "O 2.97 6.29 6.44", "O 0.16 5.65 6.42", "Al 5.41 1.03 5.62", "Al 8.97 4.15 5.62", "Al 0.89 2.59 5.62", "Al 3.59 10.37 5.61", "Al 4.51 5.70 5.61", "Al -4.50 8.82 5.61", "Al -0.02 7.29 5.59"]}, "run_times": ["r²SCAN+rVV10 relaxation of the starting surface in our DFT code, with other functionals' single points (154 atoms): 401 s on 16 vCPUs (AMD EPYC).", "r²SCAN+rVV10 relaxations of a gas in our DFT code, with other functionals' single points, 5 runs (2 to 3 atoms): 29 to 800 s each on 8 vCPUs (AMD EPYC).", "relaxations with the treatment undone, on the learned potential PET-MAD-S (1.6): 312 s on 16 vCPUs (AMD EPYC).", "HSE06 single points in our DFT code, from r²SCAN+rVV10's states (154 atoms): 37 s on one H100.", "basin hopping on the learned potentials PET-MAD-XS and PET-MAD-S (1.6), 3 runs (153 atoms): 2,166 to 4,187 s each on 16 vCPUs (AMD EPYC, Intel Xeon).", "r²SCAN+rVV10 relaxations of a coverage's candidates in our DFT code, with other functionals' single points, 2 runs (153 atoms): 689 to 1,900 s each on 16 vCPUs (AMD EPYC, AMD EPYC 9755).", "relaxations with a learned potential, and not DFT, 2 runs (153 atoms): 2 s each on one shared H100.", "a look for atoms to remove, on the learned potential PET-MAD-S (1.6): 1 s on 16 vCPUs (AMD EPYC 9755).", "HSE06 single points in our DFT code, from r²SCAN+rVV10's states (153 atoms): 1,349 s on 32 vCPUs (AMD EPYC 9755)."]}